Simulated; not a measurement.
{"material": "amorphous SiO₂/largely crystalline HfO₂ with an oxide layer of 50% Sr and 50% Zr", "family": "dipole layers between amorphous silica and largely crystalline hafnia", "design": {"dopant": "Zr", "codopant": "Sr", "share": 50}, "added_cations_1e14_per_cm2": {"Sr": 3.63, "Zr": 3.63}, "method": "Learned potentials made this structure. NEP89 quenched the two films, and PET-MAD relaxed them, and then, with every mass set to 25 u, melted the middle of the stack at 5000 K, held it at 3200 K for 4.5 ps, cooled it to 1400 K in 9 ps and then to 100 K, and relaxed it. r²SCAN at 500 eV (PAW, Γ point, dipole correction) then relaxed it for up to 12 steps, towards 0.12 eV/Å. Atoms tagged 0 stayed where the potentials put them, and those tagged 2 moved as one body. The undoped stacks' and crystalline oxides' values were calculated beforehand in the DFT code, with the same PAW files. A threshold shift is the vacuum step of a blank, which is the same stack with a layer of HfO₂, less this stack's.", "check_against_measurements": "This method missed its check: for six elements, differences between mean shifts were 0.32 V off, where 0.25 was allowed and predicting no change gives 0.44. That supports a large change's direction, and not its size. The other quantities are unchecked. Measured with Sr alone, in other stacks: the most negative of five caps of unknown dose (Kirsch et al., Applied Physics Letters, 2008), whose shifts were 0.25 to 0.6 V in size (Sivasubramani et al., VLSI Symposium 2007). No measured shift was compared for Zr.", "limits": "There is no silicon channel, gate metal or fixed charge, and the layer was put at the interface by hand. The potentials have no explicit long-range electrostatics. PET-MAD's energies favour large dipoles more than r²SCAN's do, so it probably exaggerates differences between layers. The slab's free faces can set its gap. The melt's height is fixed by an assumed volume for each oxide, which the added thickness mostly repeats.", "note": "This is one small glass. Its step scatters from glass to glass by 0.6 to 1.2 V, depending on the layer, so only the mean of many is a prediction. A state's shares are as the DFT code divides it among the atoms, and another division would give other shares.", "zero_of_the_shifts": "The blank only adds HfO₂ to HfO₂, which should shift nothing, yet its vacuum step lies 0.26 ± 0.05 V from that of the stack with no layer, for an unknown cause. So the zero of these shifts is unsure by about that much, and those from the blank were mostly more negative than the measured ones.", "threshold_shift_of_all_cells_V": {"mean": -0.602, "standard_error": 0.078, "cells": 128, "mean_from_the_stack_with_no_layer": -0.338}, "r2SCAN": {"vacuum_step_hafnia_less_silica_eV": -1.693, "slab_gap_eV": 3.677, "highest_filled_state_shares": {"O": 0.94, "Si": 0.0, "Hf": 0.02, "Sr": 0.02, "Zr": 0.01}, "lowest_empty_state_shares": {"O": 0.4, "Si": 0.0, "Hf": 0.6, "Sr": 0.0, "Zr": 0.01}, "threshold_shift_V": 0.809, "largest_force_left_eV_per_angstrom": 0.202, "dopants": {"Sr": {"effective_coordination_number": 5.1, "oxygen_bond_angstrom": 2.504, "share_of_its_oxygens_on_Si": 0.44, "share_of_its_oxygens_on_Hf": 0.44}, "Zr": {"effective_coordination_number": 5.11, "oxygen_bond_angstrom": 2.063, "share_of_its_oxygens_on_Si": 0.0, "share_of_its_oxygens_on_Hf": 0.84}}, "Si_O_Si_bridges": 46, "oxygens_on_one_Si": 4, "O_O_bonds": 0}, "structure_from_the_learned_potentials": {"cell_angstrom": [10.5, 10.5, 29.0], "elements": "O Si O O O O Si O O O Si O O Si O O Si Si Si O O Si O O O Si Si O Si O O O Si O O Si Si O O Si O Si O Si O O O O Si Si O O Si O O Si O O Si O O O O O O O Si O O O Si O O O Hf O O O O O Hf O O Hf O O Hf O O O Hf O O O Hf O O O Hf O Hf O O O O O O O O O O O Hf O O Hf Hf Hf O O Hf O O Hf Hf Hf Hf Hf Hf Hf O O O Hf Hf Hf O O O O O O Hf O O O O O Sr O O O O O Zr O Sr Sr Sr Zr Zr O Zr O", "tags": "01001000101100110111010010110011010010011000100000010010000101110110111111221222111211221221211221211122211212222211212222212122211111112111121211111111111111111111", "positions_angstrom": [[7.891, 5.193, 6.357], [9.399, 1.593, 10.429], [6.822, 0.282, 8.086], [1.609, 0.13, 8.037], [1.78, 1.452, 10.37], [0.536, 1.276, 5.915], [8.693, 3.921, 7.021], [8.406, 7.182, 8.058], [3.362, 9.276, 11.784], [0.491, 7.145, 7.95], [8.288, 4.98, 9.928], [7.866, 1.829, 9.911], [2.058, 3.404, 5.407], [9.74, 7.282, 8.996], [9.428, 6.173, 10.134], [7.057, 8.757, 9.858], [4.563, 2.6, 8.295], [2.165, 8.16, 11.643], [3.38, 4.064, 10.556], [6.815, 5.499, 9.296], [5.439, 8.671, 7.79], [9.812, 9.191, 11.244], [3.94, 5.146, 5.268], [1.858, 6.798, 5.677], [2.69, 5.152, 9.614], [4.308, 0.776, 5.966], [5.752, 5.92, 10.379], [0.741, 8.914, 11.906], [6.03, 9.64, 8.94], [7.02, 7.79, 5.884], [5.974, 9.042, 12.212], [4.89, 0.754, 12.789], [7.302, 1.797, 8.352], [9.889, 8.722, 9.698], [4.41, 7.724, 5.522], [0.564, 7.515, 6.354], [7.116, 8.253, 11.397], [9.622, 7.086, 5.726], [4.414, 2.258, 5.218], [1.329, 2.291, 11.767], [9.374, 0.24, 11.322], [1.221, 1.483, 8.839], [6.127, 2.892, 8.393], [3.434, 6.524, 6.004], [4.818, 4.741, 11.096], [3.928, 3.719, 7.341], [5.436, 10.142, 5.609], [4.317, 1.161, 7.558], [8.194, 6.815, 6.477], [3.628, 3.622, 5.752], [8.135, 2.38, 7.068], [2.37, 7.044, 12.765], [0.884, 2.815, 6.336], [3.536, 6.479, 7.614], [10.108, 1.395, 8.992], [1.424, 10.497, 6.415], [8.848, 4.271, 8.581], [2.868, 0.084, 5.679], [5.616, 8.594, 6.173], [7.924, 4.205, 11.239], [0.703, 9.109, 6.096], [6.586, 6.707, 11.548], [2.369, 3.6, 11.697], [5.084, 10.346, 10.097], [10.112, 3.799, 6.247], [3.943, 2.757, 9.767], [3.174, 6.643, 9.199], [1.507, 2.741, 7.852], [4.636, 6.963, 9.874], [8.598, 8.393, 12.005], [4.767, 10.052, 11.71], [2.223, 7.67, 10.034], [3.133, 0.074, 16.176], [6.648, 6.163, 20.134], [10.099, 0.652, 22.253], [8.352, 10.036, 21.966], [8.32, 6.192, 18.126], [6.6, 9.714, 23.778], [8.35, 7.312, 21.774], [8.347, 2.062, 21.766], [10.167, 5.124, 18.18], [1.06, 3.673, 18.449], [4.856, 3.614, 18.064], [4.848, 8.566, 23.355], [3.118, 8.7, 19.838], [7.549, 8.42, 17.668], [1.348, 8.568, 23.358], [1.348, 4.79, 21.968], [7.156, 7.368, 15.075], [4.848, 10.037, 21.963], [8.348, 3.313, 23.352], [6.603, 3.334, 19.855], [8.349, 4.787, 21.966], [6.708, 4.653, 16.485], [8.162, 7.565, 19.649], [3.1, 2.021, 23.722], [3.103, 7.272, 23.731], [10.258, 2.657, 11.315], [6.599, 5.901, 22.257], [3.066, 6.168, 20.133], [1.44, 2.114, 19.653], [8.392, 0.563, 18.144], [4.846, 4.789, 21.967], [6.595, 7.273, 23.726], [6.598, 2.021, 23.72], [1.542, 6.223, 18.098], [4.497, 2.31, 15.226], [4.845, 7.314, 21.771], [4.747, 8.768, 17.908], [4.846, 2.063, 21.766], [10.095, 2.02, 23.725], [1.348, 10.038, 21.965], [3.098, 0.652, 22.251], [1.345, 7.316, 21.776], [3.029, 0.844, 20.019], [10.226, 9.966, 17.93], [8.35, 8.566, 23.357], [4.718, 0.346, 14.979], [3.097, 9.714, 23.778], [1.345, 2.065, 21.768], [4.847, 3.313, 23.352], [10.1, 9.712, 23.782], [10.096, 7.27, 23.734], [3.096, 10.137, 18.192], [10.098, 5.903, 22.26], [1.417, 7.552, 19.61], [1.347, 3.316, 23.354], [6.6, 0.65, 22.25], [3.097, 5.904, 22.259], [6.504, 10.136, 18.256], [1.5, 8.833, 17.94], [6.171, 10.2, 16.166], [3.114, 3.368, 19.877], [6.614, 4.798, 18.437], [4.79, 7.528, 19.676], [4.855, 2.268, 19.632], [6.598, 4.462, 23.78], [2.862, 4.404, 16.418], [6.592, 0.857, 20.066], [4.328, 6.434, 15.606], [4.836, 0.852, 18.216], [10.098, 4.461, 23.782], [3.099, 4.79, 18.401], [3.096, 4.462, 23.782], [6.506, 8.742, 19.882], [10.114, 5.884, 16.275], [4.53, 8.831, 14.602], [8.761, 3.656, 18.522], [4.693, 6.766, 13.199], [9.872, 8.947, 16.28], [1.259, 0.899, 17.979], [10.153, 6.135, 20.023], [9.93, 8.682, 19.45], [1.449, 1.722, 13.228], [8.286, 2.051, 19.624], [4.883, 6.087, 18.268], [6.256, 2.995, 12.334], [1.87, 6.889, 15.617], [1.998, 2.218, 15.513], [8.667, 7.335, 16.286], [5.505, 7.977, 16.058], [10.132, 1.196, 20.113], [4.908, 4.299, 15.656], [5.336, 4.545, 13.809]]}, "structure_after_r2SCAN": {"cell_angstrom": [10.5, 10.5, 29.0], "elements": "O Si O O O O Si O O O Si O O Si O O Si Si Si O O Si O O O Si Si O Si O O O Si O O Si Si O O Si O Si O Si O O O O Si Si O O Si O O Si O O Si O O O O O O O Si O O O Si O O O Hf O O O O O Hf O O Hf O O Hf O O O Hf O O O Hf O O O Hf O Hf O O O O O O O O O O O Hf O O Hf Hf Hf O O Hf O O Hf Hf Hf Hf Hf Hf Hf O O O Hf Hf Hf O O O O O O Hf O O O O O Sr O O O O O Zr O Sr Sr Sr Zr Zr O Zr O", "tags": "01001000101100110111010010110011010010011000100000010010000101110110111111221222111211221221211221211122211212222211212222212122211111112111121211111111111111111111", "positions_angstrom": [[7.891, 5.193, 6.357], [9.397, 1.623, 10.416], [6.822, 0.282, 8.086], [1.609, 0.13, 8.037], [1.796, 1.437, 10.353], [0.536, 1.276, 5.915], [8.693, 3.921, 7.021], [8.406, 7.182, 8.058], [3.366, 9.214, 11.74], [0.491, 7.145, 7.95], [8.289, 4.991, 9.924], [7.866, 1.842, 9.905], [2.058, 3.404, 5.407], [9.74, 7.282, 8.996], [9.44, 6.175, 10.139], [7.06, 8.785, 9.868], [4.563, 2.6, 8.295], [2.128, 8.155, 11.555], [3.387, 4.075, 10.549], [6.828, 5.541, 9.303], [5.439, 8.671, 7.79], [9.796, 9.224, 11.225], [3.94, 5.146, 5.268], [1.858, 6.798, 5.677], [2.679, 5.171, 9.628], [4.308, 0.776, 5.966], [5.753, 5.945, 10.381], [0.73, 8.936, 11.878], [6.03, 9.64, 8.94], [7.02, 7.79, 5.884], [5.961, 9.135, 12.205], [4.74, 0.835, 12.65], [7.302, 1.797, 8.352], [9.864, 8.731, 9.691], [4.41, 7.724, 5.522], [0.564, 7.515, 6.354], [7.097, 8.304, 11.407], [9.622, 7.086, 5.726], [4.414, 2.258, 5.218], [1.341, 2.286, 11.718], [9.376, 0.273, 11.316], [1.221, 1.483, 8.839], [6.127, 2.892, 8.393], [3.434, 6.524, 6.004], [4.832, 4.743, 11.047], [3.928, 3.719, 7.341], [5.436, 10.142, 5.609], [4.317, 1.161, 7.558], [8.194, 6.815, 6.477], [3.628, 3.622, 5.752], [8.135, 2.38, 7.068], [2.295, 6.989, 12.625], [0.884, 2.815, 6.336], [3.536, 6.479, 7.614], [10.11, 1.4, 8.988], [1.424, 10.497, 6.415], [8.848, 4.271, 8.581], [2.868, 0.084, 5.679], [5.616, 8.594, 6.173], [7.916, 4.22, 11.237], [0.703, 9.109, 6.096], [6.574, 6.76, 11.548], [2.371, 3.595, 11.686], [5.04, 10.345, 10.044], [10.112, 3.799, 6.247], [3.923, 2.761, 9.756], [3.17, 6.65, 9.186], [1.507, 2.741, 7.852], [4.619, 6.981, 9.888], [8.583, 8.442, 12.014], [4.715, 10.08, 11.64], [2.195, 7.704, 9.954], [2.652, 0.389, 16.014], [6.198, 6.596, 19.905], [9.649, 1.08, 21.998], [7.902, 10.464, 21.711], [7.884, 6.657, 17.844], [6.15, 10.142, 23.523], [7.9, 7.74, 21.519], [7.897, 2.491, 21.512], [9.724, 5.623, 17.905], [0.623, 4.183, 18.26], [4.381, 4.204, 17.921], [4.398, 8.994, 23.1], [2.665, 9.116, 19.645], [7.008, 8.823, 17.454], [0.898, 8.996, 23.104], [0.898, 5.218, 21.714], [6.647, 7.675, 14.954], [4.398, 10.465, 21.709], [7.898, 3.742, 23.098], [6.171, 3.778, 19.607], [7.899, 5.215, 21.712], [6.37, 4.707, 16.318], [7.672, 8.025, 19.402], [2.65, 2.449, 23.467], [2.653, 7.7, 23.476], [10.276, 2.688, 11.279], [6.149, 6.329, 22.003], [2.682, 6.571, 19.83], [0.983, 2.564, 19.414], [7.896, 1.047, 17.898], [4.396, 5.217, 21.712], [6.145, 7.701, 23.471], [6.148, 2.45, 23.466], [1.122, 6.714, 17.792], [4.02, 2.519, 15.005], [4.395, 7.742, 21.516], [4.27, 9.276, 17.737], [4.396, 2.491, 21.512], [9.645, 2.448, 23.47], [0.898, 10.466, 21.711], [2.648, 1.08, 21.997], [0.895, 7.744, 21.521], [2.556, 1.285, 19.794], [9.761, 10.5, 17.792], [7.9, 8.994, 23.102], [4.227, 0.527, 14.772], [2.647, 10.142, 23.524], [0.895, 2.493, 21.514], [4.397, 3.742, 23.098], [9.65, 10.14, 23.527], [9.646, 7.698, 23.48], [2.637, 10.57, 17.999], [9.648, 6.332, 22.006], [0.962, 7.993, 19.36], [0.897, 3.744, 23.1], [6.15, 1.078, 21.996], [2.647, 6.332, 22.004], [6.026, 10.602, 17.99], [0.986, 9.366, 17.838], [5.721, 10.578, 15.938], [2.639, 3.789, 19.645], [6.253, 5.22, 18.18], [4.363, 7.981, 19.436], [4.407, 2.744, 19.402], [6.148, 4.89, 23.525], [2.38, 4.67, 16.171], [6.128, 1.316, 19.827], [4.002, 6.515, 15.378], [4.371, 1.366, 17.971], [9.648, 4.889, 23.528], [2.55, 5.183, 18.138], [2.646, 4.89, 23.527], [6.051, 9.215, 19.67], [9.674, 6.414, 16.011], [3.96, 8.973, 14.634], [8.363, 4.138, 18.353], [4.668, 6.974, 13.144], [9.319, 9.568, 16.132], [0.81, 1.428, 17.718], [9.74, 6.574, 19.757], [9.413, 9.128, 19.238], [1.427, 1.635, 13.141], [7.824, 2.498, 19.383], [4.672, 6.745, 17.853], [6.222, 3.064, 12.394], [1.597, 6.955, 15.077], [1.551, 2.458, 15.359], [8.243, 7.875, 16.052], [5.011, 8.117, 16.085], [9.681, 1.569, 19.836], [4.554, 4.445, 15.474], [5.213, 4.69, 13.698]]}, "run_times": ["melt and quench of 2 cells with the learned potential PET-MAD, 64 runs (164 atoms): 3,184 to 4,962 s each on 4 vCPUs (AMD EPYC, Intel Xeon).", "r²SCAN relaxation, 128 runs (164 atoms): 120 to 1,260 s each on 16 vCPUs (AMD EPYC, Intel Xeon).", "HSE06 single point, 4 runs (164 atoms): 461 to 1,024 s each on 16 vCPUs (AMD EPYC, Intel Xeon)."]}